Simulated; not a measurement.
{"formula": "Ag2BeGeO4", "space_group": "I-4", "property": "band gap", "method": {"name": "HSE06, without phonons or spin–orbit coupling, but for the values that name the coupling", "program": "dft", "known_error": "In our tests on 80 compounds of Cu or Ag, HSE06 missed the measured gap by 0.35 eV on average, and was usually too narrow."}, "notes": ["Coordinates of k are in the reciprocal axes of the conventional cell."], "structure": {"cell": {"a": 4.955, "c": 7.67}, "sites": [["Ag", "2a", 0, 0, 0], ["Ag", "2c", 0, 0.5, 0.25], ["Be", "2b", 0, 0, 0.5], ["Ge", "2d", 0, 0.5, 0.75], ["O", "8g", 0.134, 0.2408, 0.6194]], "relaxed_in": "r²SCAN", "starting_structure": "a calculated one from the Alexandria database"}, "values": {"band_gap_eV": 2.2, "gap_type": "indirect", "valence_top_at": "zone-boundary point k = (0.5, 0, 0.5)", "conduction_bottom_at": "Γ", "least_direct_gap_eV": 2.52, "least_direct_gap_at": "Γ", "band_gap_with_spin_orbit_eV": 2.16}, "ground_state": {"method": "r²SCAN", "program": "dft", "energy_above_hull_meV_per_atom": 19, "band_gap_eV": 1.04, "magnetic_order": "none"}, "notes_on_the_results": {"notes": ["The gap with spin–orbit coupling is HSE06's, less the 0.04 eV that the coupling takes from the gap in r²SCAN on this structure."]}, "run_times": {"this_property": ["HSE06 single point (8 atoms, 6×6×6 k-mesh): 14 s on 16 vCPUs (AMD EPYC).", "r²SCAN+SOC single point with band energies (8 atoms, 5×5×5 k-mesh, with a search for the band edges): 32 s on 16 vCPUs (AMD EPYC).", "Together these used 12 vCPU-minutes.", "Of these, the runs added for a study of the band edges with spin–orbit coupling used 8.5 vCPU-minutes."]}}